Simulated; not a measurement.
{"formula": "C10H16Cl4CoN6O2", "space_group": "C2/c", "property": "relaxed structure and formation energy", "method": {"name": "r²SCAN+rVV10", "program": "dft", "known_error": "On molecular and organic crystals with hydrogen in our tests, none with a Hubbard U, it put 14 formation energies 0.1 eV per atom below their measured enthalpies, and made volumes 5% too small, on average. Its competing phases and elements may have used any of our builds. Put on one zero, their energies agreed within 0.13 meV per atom in nine of ten, but about one magnetic run in fifty ended in another state."}, "notes": ["The hull is built from a list of measured and predicted phases of these elements, in the same method. Most of those were relaxed by a learned potential and then loosely by DFT, which in a few left the potential's cell as it was.", "In our tests the cohesive energies of 22 transition metals missed by 0.4 eV per atom on average, and a compound carries its elements' errors in proportion.", "The formation energy leaves out zero-point energy, which matters with so much hydrogen, and in our tests those of compounds rich in N–H bonds lay 0.06 to 0.19 eV per atom below their measured enthalpies.", "The cohesive energy is relative to free atoms, and not to free molecules.", "An organic compound can lie far above the hull and still keep, since its bonds change only over high barriers.", "The groups are judged by their atoms' distances, and leave out bonds to metals.", "A label such as C1 counts that element's sites, in the structure's order.", "Our list of phases has no other structure of this formula, so none was compared.", "Without a U, the gap in r²SCAN+rVV10 of a compound with moments on an open d shell can be several times too narrow.", "r²SCAN+rVV10 can choose the wrong magnetic order, or give one to a crystal that really has none."], "caution": "Some of these results are doubtful; see the notes after them.", "structure": {"cell": {"a": 12.494, "b": 7.828, "c": 17.575, "beta": 108.93}, "sites": [["Co", "4e", 0, 0.0644, 0.25], ["C", "8f", 0.0642, 0.2594, 0.0507], ["C", "8f", 0.0918, 0.4656, 0.1584], ["C", "8f", 0.2191, 0.0779, 0.0447], ["C", "8f", 0.2133, 0.3564, 0.8804], ["C", "8f", 0.2422, 0.2662, 0.1552], ["O", "8f", 0.034, 0.3046, 0.4797], ["N", "8f", 0.1122, 0.1399, 0.014], ["N", "8f", 0.1352, 0.3252, 0.1219], ["N", "8f", 0.2551, 0.0344, 0.5027], ["H", "8f", 0.0203, 0.4201, 0.1754], ["H", "8f", 0.0605, 0.1031, 0.9575], ["H", "8f", 0.0663, 0.4302, 0.6152], ["H", "8f", 0.1278, 0.4007, 0.8527], ["H", "8f", 0.1596, 0.5082, 0.211], ["H", "8f", 0.1657, 0.4151, 0.4749], ["H", "8f", 0.2049, 0.0803, 0.4484], ["H", "8f", 0.2098, 0.1769, 0.7878], ["Cl", "8f", 0.0539, 0.0941, 0.6616], ["Cl", "8f", 0.1541, 0.2088, 0.3248]], "relaxed_in": "r²SCAN+rVV10", "before_relaxation": {"source": "a measured one from the Crystallography Open Database", "space_group": "C2/c", "cell": {"a": 12.561, "b": 8.075, "c": 17.855, "beta": 109.38}, "sites": [["Co", "4e", 0, 0.0596, 0.25], ["C", "8f", 0.0621, 0.2646, 0.0503], ["C", "8f", 0.0951, 0.4617, 0.1587], ["C", "8f", 0.2122, 0.0804, 0.0439], ["C", "8f", 0.2195, 0.3594, 0.8811], ["C", "8f", 0.2395, 0.2592, 0.1537], ["O", "8f", 0.0347, 0.3119, 0.4801], ["N", "8f", 0.1072, 0.1459, 0.0137], ["N", "8f", 0.1342, 0.324, 0.1212], ["N", "8f", 0.2457, 0.0294, 0.5025], ["H", "8f", 0.032, 0.431, 0.1787], ["H", "8f", 0.063, 0.116, 0.9625], ["H", "8f", 0.077, 0.45, 0.627], ["H", "8f", 0.145, 0.402, 0.8555], ["H", "8f", 0.154, 0.493, 0.207], ["H", "8f", 0.19, 0.429, 0.477], ["H", "8f", 0.203, 0.072, 0.4561], ["H", "8f", 0.218, 0.196, 0.7953], ["Cl", "8f", 0.054, 0.0987, 0.6632], ["Cl", "8f", 0.1507, 0.2047, 0.3271]]}}, "values": {"formation_energy_eV_per_atom": -0.415, "energy_above_hull_meV_per_atom": 146, "cohesive_energy_eV_per_atom": 4.5, "band_gap_eV": 2.09, "gap_is_direct": false, "least_direct_gap_eV": 2.13, "density_g_per_cm3": 1.85, "volume_Å3_per_atom": 10.42, "magnetic_order": "ferromagnetic", "kind_of_order_is_decided_in_this_method": false, "net_moment_μB_per_formula_unit": 3.0, "covalent_groups_of_non_metals_per_formula_unit": {"C5H8N3O": 2}, "dimensions_of_bonding": 0, "is_polar": false, "nearest_neighbours_Å": {"N–H": 1.02, "C–H": 1.08, "C–O": 1.22, "C–N": 1.32, "H–Cl": 2.12, "Co–Cl": 2.25}, "neighbours": {"Co": "4 Cl at 2.25 Å [CoCl₄ tetrahedron, angles 105 to 120°]", "C1": "1 O at 1.22 Å and 2 N at 1.38 Å", "C2": "3 H at 1.09 Å and 1 N at 1.46 Å", "C3": "2 N at 1.32 and 1.36 Å and 1 C at 1.41 Å", "C4": "1 H at 1.08 Å and 2 C at 1.36 and 1.41 Å (C–C–C 118°)", "C5": "1 H at 1.08 Å, 1 N at 1.35 Å and 1 C at 1.36 Å (N–C–C 122°)", "O": "1 C at 1.22 Å", "N1": "1 H at 1.03 Å and 2 C at 1.36 and 1.38 Å (C–N–C 125°)", "N2": "3 C (1 at 1.35, 1 at 1.38 and 1 at 1.46 Å)", "N3": "2 H at 1.02 Å (117° apart) and 1 C at 1.32 Å", "H1, H3, H4, H5 and H8": "1 C at 1.08 to 1.09 Å", "H2": "1 N at 1.03 Å, facing 1 Cl at 2.12 Å (N–H···Cl 166°)", "H6": "1 N at 1.02 Å, facing 1 O at 1.88 Å (N–H···O 156°)", "H7": "1 N at 1.02 Å, facing 1 Cl at 2.29 Å (N–H···Cl 160°)", "Cl1": "1 H at 2.12 Å (bonded to another atom) and 1 Co at 2.25 Å", "Cl2": "1 Co at 2.25 Å"}, "lowest_mixture_of_other_formulas": [{"formula": "NH4Cl", "space_group": "P-43m", "share_of_atoms": 0.615, "formation_energy_eV_per_atom": -0.706, "structure_is_from": "the Materials Project"}, {"formula": "C", "share_of_atoms": 0.246}, {"formula": "N2", "space_group": "P4_2/mnm", "share_of_atoms": 0.051, "formation_energy_eV_per_atom": -0.047, "structure_is_from": "the Materials Project"}, {"formula": "CoCO3", "space_group": "R-3c", "share_of_atoms": 0.051, "formation_energy_eV_per_atom": -1.426, "structure_is_from": "the Materials Project"}, {"formula": "Co3O4", "space_group": "Fd-3m", "share_of_atoms": 0.036, "formation_energy_eV_per_atom": -1.409, "structure_is_from": "the Materials Project"}], "energy_above_that_mixture_meV_per_atom": 146}, "measured": ["Measured at an unlisted temperature: a = 12.561 Å, b = 8.075 Å, c = 17.855 Å and β = 109.38° (Hillgeris and Lippert, Acta Crystallographica C, 1994; COD 2009667). The relaxed volume is 4.8% smaller. In the measured cell, the relaxed fractional coordinates put every atom but H within 0.13 Å of its measured place, and every H within 0.32 Å. A measured place of H is often rough, above all where it was found with X-rays, which hardly see H and put it too near the atom that it is bonded to."], "notes_on_the_results": {"notes": ["DFT reaches this structure both by itself and after a learned potential has taken the relaxation's first steps. No distortion of lower symmetry was looked for, except any that an order of spins or orbitals brings, so the crystal may be unstable against one.", "Another state ties with parallel spins, which are shown by convention.", "The strongest bonds, judged by their lengths, form separate C₅H₈ON₃ and CoCl₄ groups, and the shortest contact between those is O–H at 1.88 Å. That joins two of one kind of part, and not parts of different kinds. Between atoms other than H it is O–N at 2.84 Å.", "The formation energy is relative to ferromagnetic fcc Co (lower in r²SCAN+rVV10 than its usual form), graphite, O₂ molecules, N₂ molecules, H₂ molecules and Cl₂ molecules.", "The magnetic order is undecided, since the lowest states are too close to rank with confidence. The spins lie 7.4 Å or more apart and hardly couple, so they would be paramagnetic at all but the lowest temperatures.", "The gap depends on the order: in r²SCAN+rVV10 and on the same k-points, another state, with opposed spins and no net moment, has a gap that is 0.06 eV wider.", "The band gap is indirect, from the zone-boundary point k = (1, 0, 0) to Γ. Both edges of the gap belong to the minority spin. The least direct gap within one spin lies at the zone-boundary point k = (1, 0, 0). Here k is in the reciprocal axes of the conventional cell."]}, "run_times": {"relaxation_and_ground_state": ["The learned potential PET-OMat, first guess at the structure, which DFT may not use (78 atoms): 30 s on 4 vCPUs (AMD EPYC).", "r²SCAN+rVV10 single point, 16 runs: from 4 s (78 atoms, 9 k-points, light settings) to 40 s (156 atoms, 9 k-points, spin-polarised, light settings) on 16 vCPUs, summing to 4.5 min.", "r²SCAN+rVV10 relaxation, 6 runs (spin-polarised): from 9 s (78 atoms, 15 k-points, 2 steps) to 4.1 min (156 atoms, 36 k-points, 2 steps) on 16 vCPUs, summing to 8.7 min.", "r²SCAN+rVV10 single point with band energies, 2 runs (78 atoms, 72 k-points, spin-polarised): 43 s (bands at 47 k-points) and 54 s (bands at 10 k-points) on 16 vCPUs.", "Together these used 4.0 vCPU-hours."]}}